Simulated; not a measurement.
{"formula": "NaB3O5", "space_group": "P2_1/c", "property": "relaxed structure and ground state", "method": {"name": "optB88-vdW", "program": "VASP 6.6.1", "in_general": "The crystal is relaxed with density functional theory in VASP, a plane-wave PAW code, using optB88-vdW, a nonlocal van der Waals functional, with spin. DFT starts from a learned potential's guess (PET-MAD or PET-OMat) where that lies near the starting structure, and from the starting structure too where the guess goes far. A few collinear magnetic orders are tried wherever a moment survives, and the relaxation keeps the starting symmetry unless such an order lowers it. All this is at 0 K, for perfectly ordered crystals, without zero-point energy, spin–orbit coupling or a Hubbard U. VASP gives the energies, forces and stresses, and our own optimiser moves the atoms and the cell, with the stress corrected for the finite cutoff."}, "values": {"volume_Å3_per_atom": 11.08, "density_g_per_cm3": 2.26, "formation_energy_eV_per_atom": -2.564, "band_gap_eV": 5.28, "least_direct_gap_eV": 5.28, "magnetic_order": "none"}, "structure": {"cell": {"a": 8.865, "b": 11.137, "c": 12.12, "beta": 89.86}, "sites": [["Na", "4e", 0.0641, 0.1651, 0.2116], ["Na", "4e", 0.3886, 0.0919, 0.0775], ["Na", "4e", 0.4054, 0.6301, 0.0614], ["B", "4e", 0.0145, 0.2212, 0.9157], ["B", "4e", 0.1437, 0.601, 0.4638], ["B", "4e", 0.2062, 0.6181, 0.6639], ["B", "4e", 0.2485, 0.1572, 0.4628], ["B", "4e", 0.2755, 0.1162, 0.6736], ["B", "4e", 0.2921, 0.5386, 0.8455], ["B", "4e", 0.3245, 0.5426, 0.3097], ["B", "4e", 0.3603, 0.1679, 0.858], ["B", "4e", 0.3643, 0.7402, 0.7866], ["O", "4e", 0.015, 0.6728, 0.4798], ["O", "4e", 0.0583, 0.677, 0.6754], ["O", "4e", 0.1127, 0.1863, 0.4007], ["O", "4e", 0.173, 0.5721, 0.3566], ["O", "4e", 0.2248, 0.518, 0.7453], ["O", "4e", 0.2188, 0.1628, 0.5801], ["O", "4e", 0.2283, 0.5669, 0.5527], ["O", "4e", 0.3027, 0.5026, 0.1942], ["O", "4e", 0.3124, 0.0399, 0.4302], ["O", "4e", 0.3026, 0.2019, 0.7563], ["O", "4e", 0.3212, 0.7134, 0.6816], ["O", "4e", 0.3534, 0.6531, 0.8689], ["O", "4e", 0.3698, 0.2513, 0.4424], ["O", "4e", 0.4005, 0.0506, 0.8767], ["O", "4e", 0.4208, 0.6496, 0.3139]], "relaxed_in": "optB88-vdW", "starting_structure": "a measured one from the Crystallography Open Database", "before_relaxation": {"space_group": "P2_1/c", "cell": {"a": 8.99, "b": 11.033, "c": 12.107, "beta": 90.5}, "sites": [["Na", "4e", 0.0594, 0.161, 0.2141], ["Na", "4e", 0.3858, 0.0949, 0.0805], ["Na", "4e", 0.3992, 0.63, 0.0638], ["B", "4e", 0.0154, 0.2197, 0.9165], ["B", "4e", 0.1452, 0.6018, 0.4649], ["B", "4e", 0.2049, 0.6195, 0.6643], ["B", "4e", 0.2488, 0.1577, 0.4641], ["B", "4e", 0.2773, 0.1189, 0.6741], ["B", "4e", 0.286, 0.5403, 0.8471], ["B", "4e", 0.3214, 0.5399, 0.3115], ["B", "4e", 0.3603, 0.1726, 0.8572], ["B", "4e", 0.3601, 0.7412, 0.7882], ["O", "4e", 0.0177, 0.6729, 0.4795], ["O", "4e", 0.0598, 0.6797, 0.6742], ["O", "4e", 0.1157, 0.1913, 0.4008], ["O", "4e", 0.1735, 0.5718, 0.3593], ["O", "4e", 0.221, 0.5198, 0.7472], ["O", "4e", 0.2231, 0.1664, 0.5803], ["O", "4e", 0.2273, 0.5677, 0.5546], ["O", "4e", 0.2973, 0.5009, 0.1969], ["O", "4e", 0.3031, 0.0365, 0.4326], ["O", "4e", 0.3084, 0.2056, 0.7545], ["O", "4e", 0.3193, 0.7147, 0.6837], ["O", "4e", 0.3477, 0.6555, 0.8709], ["O", "4e", 0.3723, 0.2457, 0.4408], ["O", "4e", 0.3953, 0.0541, 0.8796], ["O", "4e", 0.4169, 0.6472, 0.3163]]}}, "measured": ["The calculation began from the structure of COD 2107353 (Krogh-Moe, Acta Crystallographica Section B, 1972)."], "notes_on_the_results": {"notes": ["Relaxed NaB₃O₅: space group P2_1/c, 108 atoms in the primitive cell, 11.08 Å³ per atom, 2.26 g/cm³", "Neighbours: Na1 has 7 O at 2.34 to 2.84 Å. Na2 and Na3 have 6 O at 2.24 to 2.78 Å [1 more O at 3.07 to 3.12 Å]. B1, B2, B5, B6, B8 and B9 have 3 O at 1.35 to 1.42 Å. B3, B4 and B7 have 4 O at 1.45 to 1.52 Å. O1, O2, O3, O4, O7, O8, O11, O12 and O15 have 2 B at 1.36 to 1.49 Å (119 to 129° apart) and 1 Na at 2.24 to 2.49 Å. O5, O9 and O14 have 2 B at 1.36 to 1.50 Å (117 to 136° apart) and 2 Na at 2.48 to 2.78 Å. O6 and O10 have 2 B at 1.35 to 1.45 Å (121 to 138° apart) and 1 Na at 2.64 to 2.84 Å. O13 has 2 B at 1.37 and 1.52 Å (122° apart) and 2 Na at 2.40 and 2.41 Å. The shortest Na–B distance is 2.80 Å and Na–Na 3.40 Å.", "Formation energy: −2.564 eV per atom, from bcc Na (space group Im-3m), α-rhombohedral B (space group R-3m) and O₂ molecules.", "Magnetism: no moments survive from a start with parallel spins.", "Band gap (optB88-vdW): 5.28 eV, direct, at Γ."]}, "run_times": {"this_calculation": ["The learned potential PET-MAD, first guess at the structure, which DFT may not use (108 atoms): 37 s on 4 vCPUs (Intel Xeon).", "VASP, optB88-vdW single point, 2 runs (108 atoms): 10 min (4 k-points, spin-polarised, light settings) and 24 min (24 k-points) on 32 vCPUs (AMD EPYC).", "The learned potential PET-OMat, finite-difference Hessian to precondition DFT's relaxation (108 atoms): 67 s on 4 vCPUs (AMD EPYC).", "VASP, optB88-vdW relaxation (108 atoms, 4 k-points, 5 steps): 38 min on 32 vCPUs (AMD EPYC).", "VASP, optB88-vdW single point with band energies (108 atoms, 12 k-points, bands at 61 k-points): 73 min on 32 vCPUs (AMD EPYC).", "Together these used 77 vCPU-hours."]}}